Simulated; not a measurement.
{"film": "amorphous In–Zn oxide (In:Zn = 1:3)", "defect": "one added H", "method": "Plane-wave PAW DFT in VASP 6.6.1, with the potentials In_d, Ga_d_GW, Zn, O and H, at 450 eV, in a periodic amorphous cell of about 72 metal atoms, made self-consistent at the one k-point (¼, ¼, ¼). Each run begins with a rough one in PBEsol, which in a charged cell gives a BRMIX warning, as it starts from neutral atoms. Every run is a single point at a structure that r²SCAN relaxed in our DFT code, in a cell that a learned potential had quenched. A defect's structure is a minimum from a search about one site. It needn't be the lowest there, nor its charge the stable one. The cell has one defect for about 100 O, and a uniform background cancels any charge. Its O are matched to the perfect film's by the least movement, which also names any vacant site, and a distance from the defect is from the nearest of that site and its H. r²SCAN and LAK are meta-GGAs, and HSE06 is a screened hybrid. A quadrupole coupling, as NMR sees it, is C_Q = eQV_zz/h, where V_zz is the largest principal value in size of the electric field gradient at the nucleus, with the atoms at rest and no spin. η is that tensor's asymmetry, from 0 to 1, and near 1 the sign of C_Q means little. Q is 2.85783 for ²H, −25.58 for ¹⁷O, 772 for ¹¹⁵In, 107 for ⁷¹Ga and 122 for ⁶⁷Zn, in mb (Pyykkö, Mol. Phys. 116, 1328, 2018), the last good to 8%. The cores are frozen, so their polarisation is left out. The atoms described are any H, any hydroxyl's O, the nearest metal to any H on metal and, where electrons are trapped, the nearby metal or pair of metals whose spheres gain most s electrons in r²SCAN. Beside an H, those must also match the metals that hold the electrons in our DFT code. If that leaves no O or no metal, the most changed one is added, which is that within 4 Å whose 1s level the defect moves most, up or down. In, Ga and Zn count as bonded to O within 2.65, 2.35 and 2.5 Å, and to H within 2.45, 2.2 and 2.25, and H to O within 1.3.", "film's_making": "The film is modelled by 7 cubic, periodic and stoichiometric cells of 153 atoms, with no surface and no hydrogen of their own. A learned potential cooled each from a melt, at 30 K/ps from 1,900 to 700 K, at no pressure. Most compositions were cooled more slowly, but those like this one then tend to crystallise. 3 more of this film's cells were dropped for beginning to crystallise. r²SCAN relaxed the cells to zero pressure, though a cube keeps a shear stress of about 1 GPa, and aged them: it put a vacancy (neutral, and +2) or a proton at each O, or a hydride beside each metal atom, relaxed, undid that and relaxed again, and kept any form that was over 0.04 eV lower with no O–O or metal–metal bond. A wider search can still find lower ones. A sputtered or ALD film isn't made so, and its structure may differ.", "known_errors": "Against PySCF's r²SCAN with all electrons in 11 small molecules, the gradients at In, Ga and Zn were on average 10 to 12% too small with the usual potentials, and 2 to 4% with semicore ones, which free the next s and p shells. With either they were about 4% too small at O, and 3% too large at H. In four cells of amorphous InGaZnO₄, semicore potentials raised In's by 10%, Ga's by 9% and Zn's by 4%. No value here is corrected for that. In five defects' cells with the usual potentials, a cutoff of 600 eV or four k-points moved an element's in r²SCAN by under 1% on average. No larger cell was tried, and no second code has repeated a film.", "lab_check": "Against seven measured couplings of Zn, Ga and O in crystalline oxides and hydroxides, r²SCAN's median miss was 20%, which misses our bar of 15%, LAK's 20% and HSE06's 18%. r²SCAN's were 20 to 26% too small at three Ga, 43% at the one Zn, and up to 17% too large at three O. With semicore potentials, which we tried afterwards, its median miss was 18%. We found none at In or H, or in a film.", "series": "Quadrupole couplings: added H atoms in amorphous In–Zn oxide (In:Zn = 1:3)", "cell": {"name": "cell 4, site 100", "atoms_with_no_defect": "In18 Zn54 O81", "side_Å": 12.36, "film's_density_g/cm³": 6.03}, "charge": "+1", "hydrogen_is": "a hydroxyl", "atoms_within_4_Å_of_the_defect_or_described_below,_by_their_numbers_in_this_cell,_xyz_in_Å": "H 153: 0.00 0.00 0.00; O 96: 0.71 0.66 -0.06; O 132: -1.77 -0.90 0.90; O 147: 0.32 -1.55 -1.63; Zn 39: 2.04 -0.40 1.18; Zn 63: -0.84 0.20 2.27; Zn 27: 1.54 0.25 -1.88; In 11: -1.80 -1.09 -1.41; O 111: -1.65 1.16 -1.72; In 10: -0.54 2.57 -0.45; O 89: 0.82 -0.88 2.57; O 100: -0.99 2.13 1.66; O 127: 2.43 2.12 -1.55; O 113: 3.30 -1.61 0.30; O 117: 3.35 1.05 1.21; O 80: 0.63 0.39 -3.66; Zn 34: -2.04 -2.94 1.16; O 126: -1.78 -3.22 -0.80; Zn 68: 2.70 2.68 0.33; In 9: 0.33 -3.67 -1.11; O 121: 1.04 3.84 0.30", "nuclei": [{"nucleus": "²H of atom 153", "is": "a hydroxyl's H", "neighbours_(and_how_many_O_each_metal_has)": "nearest O at 0.970 and 2.19 Å; its O has Zn at 2.04 Å (5 O), Zn at 2.10 Å (4 O), In at 2.32 Å (6 O)", "C_Q_MHz": {"r²SCAN": 0.283, "LAK": 0.283, "HSE06": 0.285}, "η": {"r²SCAN": 0.04, "LAK": 0.04, "HSE06": 0.04}}, {"nucleus": "¹⁷O of atom 96", "is": "a hydroxyl's O", "neighbours_(and_how_many_O_each_metal_has)": "Zn at 2.04 Å (5 O), Zn at 2.10 Å (4 O), In at 2.32 Å (6 O); H at 0.970 Å", "from_the_defect_Å": 0.97, "in_the_perfect_film": "Zn at 1.99 Å (5 O), Zn at 2.04 Å (4 O), Zn at 2.08 Å (4 O), In at 2.19 Å (6 O)", "moved_from_there_Å": 0.15, "in_the_perfect_film_in_r²SCAN": {"C_Q_MHz": 4.27, "η": 0.58}, "C_Q_MHz": {"r²SCAN": -5.76, "LAK": -6.12, "HSE06": -5.78}, "η": {"r²SCAN": 0.54, "LAK": 0.49, "HSE06": 0.56}}, {"nucleus": "⁶⁷Zn of atom 63", "is": "the most changed metal within 4 Å", "neighbours": "O at 1.98, 2.00, 2.03 and 2.06 Å; nearest metal Zn at 2.81 Å", "from_the_defect_Å": 2.42, "in_the_perfect_film": "O at 1.94, 1.98, 1.99 and 2.08 Å; nearest metal Zn at 2.69 Å", "moved_from_there_Å": 0.73, "in_the_perfect_film_in_r²SCAN": {"C_Q_MHz": 19.8, "η": 0.45}, "C_Q_MHz": {"r²SCAN": 21.0, "LAK": 21.5, "HSE06": 21.3}, "η": {"r²SCAN": 0.02, "LAK": 0.02, "HSE06": 0.02}}], "other_atoms_within_4_Å": {"columns": "the atom (and its neighbours), its distance from the defect in Å, C_Q in MHz in the perfect film in r²SCAN, the same here in r²SCAN, LAK and HSE06, and η here in r²SCAN", "rows": ["O 132 (In2Zn2) 2.19 -0.97 1.05 0.96 1.16 0.94", "O 147 (In3Zn) 2.27 1.80 2.01 1.90 2.05 0.51", "Zn 39 (4 O) 2.39 19.2 -22.5 -22.9 -23.5 0.93", "Zn 27 (5 O) 2.44 15.3 11.8 12.0 11.9 0.70", "In 11 (6 O) 2.53 -176 -212 -211 -224 0.85", "O 111 (In3Zn) 2.65 3.44 3.41 3.29 3.59 0.90", "In 10 (6 O) 2.66 130 140 139 148 0.90", "O 89 (InZn3) 2.84 2.33 1.88 1.70 2.04 0.26", "O 100 (InZn3) 2.87 -2.40 -2.63 -2.49 -2.74 0.61", "O 127 (InZn3) 3.58 -2.43 -2.37 -2.23 -2.56 0.92", "O 113 (InZn3) 3.69 3.16 3.49 3.30 3.63 0.34", "O 117 (InZn3) 3.72 2.41 2.05 1.89 2.16 0.79", "O 80 (In2Zn2) 3.73 -1.14 1.10 0.98 1.22 0.79", "Zn 34 (4 O) 3.76 -17.7 -17.5 -17.9 -18.2 0.46", "O 126 (In2Zn2) 3.77 -2.25 -2.23 -2.19 -2.15 0.42", "Zn 68 (4 O) 3.82 18.1 16.2 16.5 16.3 0.92", "In 9 (6 O) 3.85 -147 -141 -139 -149 0.08", "O 121 (In2Zn2, was In3Zn2) 3.99 1.05 1.23 1.16 1.33 0.91"]}, "run_times": ["r²SCAN ground state, with core levels and field gradients, in VASP, 2 runs (153 to 154 atoms): 417 to 420 s each on 16 vCPUs (AMD EPYC, Intel Xeon).", "LAK ground state, with core levels and field gradients, in VASP (154 atoms): 696 s on 16 vCPUs (Intel Xeon).", "HSE06 ground state, with core levels and field gradients, in VASP (154 atoms): 2,417 s on 16 vCPUs (Intel Xeon)."]}